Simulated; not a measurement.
{"formula": "CaZn2P2", "space_group": "P-3m1", "property": "relaxed structure and formation energy", "method": {"name": "r²SCAN", "program": "dft", "known_error": "On compounds other than oxides and halides in our tests, it missed measured formation enthalpies by 0.06 eV per atom and volumes by 1.6% on average. Its competing phases and elements may have used one too. Put on one zero, their energies agreed within 0.13 meV per atom in nine of ten, but about one magnetic run in fifty ended in another state."}, "notes": ["A learned potential took the relaxation's first steps, and DFT finished it. No distortion of lower symmetry was looked for, except any that an order of spins or orbitals brings, so the crystal may be unstable against one.", "The hull is built from a list of measured and predicted phases of these elements, in the same method. Most of those were relaxed by a learned potential and then loosely by DFT, which in a few left the potential's cell as it was.", "The formation energy is relative to fcc Ca, hcp Zn and black P (measured enthalpies usually start from red P or else from white P, which lies higher).", "Our list of phases has no other structure of this formula, so none was compared.", "The gap in r²SCAN is typically 20 to 30% too narrow, by our tests."], "values": {"formation_energy_eV_per_atom": -0.847, "energy_above_hull_meV_per_atom": 0, "cohesive_energy_eV_per_atom": 3.21, "band_gap_eV": 1.12, "gap_is_direct": false, "least_direct_gap_eV": 1.43, "density_g_per_cm3": 4.07, "volume_Å3_per_atom": 19.0, "magnetic_order": "none", "dimensions_of_bonding": 3, "is_polar": false, "nearest_neighbours_Å": {"Zn–P": 2.42, "Ca–P": 2.93}, "neighbours": {"Ca": "6 P at 2.93 Å [CaP₆ octahedron, angles 86 to 94°]", "Zn": "4 P (3 at 2.42 and 1 at 2.52 Å) and 3 Zn at 2.94 Å [ZnP₄ tetrahedron]", "P": "4 Zn (3 at 2.42 and 1 at 2.52 Å) and 3 Ca at 2.93 Å"}, "shortest_distances_of_other_pairs_Å": {"Ca–Zn": 3.41}, "lowest_mixture_of_other_formulas": [{"formula": "Ca2Zn2P3", "space_group": "C2/m", "share_of_atoms": 0.688, "formation_energy_eV_per_atom": -0.96, "structure_is_from": "Alexandria"}, {"formula": "Zn3P2", "space_group": "P4_2/nmc", "share_of_atoms": 0.263, "formation_energy_eV_per_atom": -0.277, "structure_is_from": "the Materials Project"}, {"formula": "Ca4Zn51", "space_group": "R-3", "share_of_atoms": 0.049, "formation_energy_eV_per_atom": -0.196, "structure_is_from": "the Materials Project"}], "energy_above_that_mixture_meV_per_atom": -104}, "measured": ["Measured at an unlisted temperature: a = 4.038 Å and c = 6.836 Å (Zeitschrift für Naturforschung B 32, 753, 1977; COD 7221217). The relaxed volume is 1.6% smaller. In the measured cell, the relaxed fractional coordinates put every atom within 0.02 Å of its measured place.", "Measured: volume 19.31 Å³/atom (diffraction)."], "structure": {"cell": {"a": 4.013, "c": 6.812}, "sites": [["Ca", "1a", 0, 0, 0], ["Zn", "2d", "1/3", "2/3", 0.3668], ["P", "2d", "1/3", "2/3", 0.7367]], "relaxed_in": "r²SCAN", "before_relaxation": {"source": "a measured one from the Crystallography Open Database", "space_group": "P-3m1", "cell": {"a": 4.038, "c": 6.836}, "sites": [["Ca", "1a", 0, 0, 0], ["Zn", "2d", "1/3", "2/3", 0.3682], ["P", "2d", "1/3", "2/3", 0.7394]]}}, "notes_on_the_results": {"notes": ["Through its 6 P, Ca shares edges with 6 Ca and 6 Zn, and corners with 12 Zn. Through its 4 P, Zn shares edges with 3 Ca and 3 Zn, and corners with 6 Ca and 6 Zn (Zn–P–Zn 112°).", "The relaxed crystal is itself among the listed phases, one from the Materials Project, and the Materials Project or the COD lists a sample in its space group.", "No moments survive from a start with parallel spins.", "The band gap is indirect, from Γ to M. The least direct gap lies at Γ."]}, "run_times": {"relaxation_and_ground_state": ["r²SCAN single point, 2 runs (5 atoms): 7 s (450 k-points) and 8 s (144 k-points, spin-polarised) on 4 vCPUs (AMD EPYC).", "r²SCAN relaxation (5 atoms, 144 k-points, 4 steps): 7 s on 4 vCPUs (AMD EPYC).", "r²SCAN single point with band energies, 2 runs (5 atoms, 144 k-points): 4 s (bands at 11 k-points) and 8 s (bands at 83 k-points) on 4 vCPUs (AMD EPYC).", "Together these used 2.3 vCPU-minutes."]}}